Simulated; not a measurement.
{"formula": "Ca2IrPd3Ga4", "space_group": "P-4m2", "property": "optical response and colour of a metal", "method": {"name": "r²SCAN", "program": "dft", "known_error": "In our tests on 21 metals, its reflectance near 633 nm missed the measured one by 4 percentage points in the median, but by 19 to 28 in copper, TiN and AuAl₂, and in an earlier test by 38 in VN."}, "notes": ["The spectrum is that of independent particles, without local fields or spin–orbit coupling. The free electrons' damping isn't calculated, but taken as 0.1 eV. The transitions between bands are smeared by 0.1 eV, and their lifetimes, which would smooth peaks and dips, are left out.", "A reflectance is a flat surface's at normal incidence, and the colour is that of its mirror reflection in daylight. They and ε are means over polarisations. The film is free-standing and has that mean ε, and the sunlight is AM1.5G. The sphere is far smaller than the wavelength, and a value for a range is a mean over photon energy.", "The lowest plasmon is taken as the first energy at which ε₁ rises through zero with an ε₂ under 2, or under 5 if that zero is sharp. The strongest peak of energy loss can lie far higher. Over 8 eV ε₁ often grazes zero, so the plasmon can be many eV wide, and another zero could have counted. Its energy hasn't been tested against measurement."], "values": {"unscreened_plasma_energy_of_free_electrons_eV": 4.39, "least_unscreened_plasma_energy_over_polarisations_eV": 3.89, "polarisation_of_plasmon_and_onset": "across c", "lowest_plasmon_eV": 13.04, "interband_onset_eV": null, "reflectance_percent": {"450 nm": 59, "550 nm": 68, "633 nm": 67, "650 nm": 68}, "permittivity_at_633_nm": {"ε1": -11, "ε2": 16}, "interband_ε2": {"0.5 eV": 106, "0.75 eV": 76, "1 eV": 33, "1.25 eV": 31, "1.5 eV": 21, "2 eV": 16, "3 eV": 6.3, "5 eV": 5.4}, "plasmonic_quality_−ε1/ε2_at_633_nm": 0.69, "colour_CIELAB": {"L*": 86, "a*": -3, "b*": 7, "C*": 7}, "sunlight_absorbed_by_an_opaque_piece_percent": 31, "daylight_through_a_10_nm_film_percent": 30, "width_of_hyperbolic_range_eV": 0.0, "absorption_of_a_small_sphere_in_water_um2_per_um3": {"400 to 700 nm": 26, "700 to 1350 nm": 4.5}, "mean_interband_ε2_from_800_to_2500_nm": 50}, "structure": {"cell": {"a": 4.235, "c": 10.346}, "sites": [["Ca", "2g", 0, 0.5, 0.243], ["Ir", "1a", 0, 0, 0], ["Pd", "1b", 0.5, 0.5, 0], ["Pd", "2g", 0, 0.5, 0.6342], ["Ga", "1c", 0.5, 0.5, 0.5], ["Ga", "1d", 0, 0, 0.5], ["Ga", "2g", 0, 0.5, 0.874]], "relaxed_in": "r²SCAN", "starting_structure": "a calculated one from the Alexandria database"}, "ground_state": {"method": "r²SCAN", "program": "dft", "energy_above_hull_meV_per_atom": 26, "magnetic_order": "none"}, "notes_on_the_results": {"notes": ["The free electrons' plasma energy is 4.39 eV (4.6 across c and 3.9 along c). The plasmon is given for light polarised across c, where the crystal conducts best. That polarisation's ε₁ first rises through zero at 5.37 eV, but with an ε₂ of 4.0 that is too damped to count as a plasmon. With such a loss a zero counts only if its width is under a fifth of its energy, and this one's width is 2.98 eV. The lowest zero that is sharp, or has little loss, is the plasmon at 13.04 eV.", "For light polarised across c, the ε₂ of the transitions between bands is already over 1 at 0.3 eV, the lowest energy that is looked at, so no onset is given. A clear window, in which it stays under 1 just above the plasmon, is looked for only where the plasmon lies under 5 eV.", "At 633 nm, depending on the polarisation, it reflects 66% across c and 68% along c, a contrast of 2 points.", "Between 0.5 and 5 eV, a small sphere of it in water absorbs with its most prominent peak at 3.83 eV, where its cross-section for each volume is 73 μm² per μm³ and ε is −2.1 + 4.4i for the polarisation that absorbs most. The sphere's plasmon needs ε₁ near −3.5 and a small ε₂.", "From 5.38 eV to 6.80 eV, ε₁ is negative for one polarisation and positive for another, and that is the widest of several such stretches. But to count as hyperbolic it has to be larger in size than ε₂ in both, and no such range is 0.05 eV wide. Within that stretch it comes nearest at 5.68 eV, where ε is 0.63 + 4.3i across c and −1.3 + 5.6i along c."]}, "run_times": {"this_property": ["r²SCAN single point with independent-particle optics (10 atoms, 300 k-points, 75-point k-mesh for the optics, 160 bands, k·p interpolation between the k-points): 2.6 min on 4 vCPUs (AMD EPYC)."]}}